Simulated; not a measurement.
{"formula": "BiP3O9", "space_group": "C222_1", "property": "orbital make-up of the electronic states", "method": {"name": "r²SCAN, with Löwdin's projections of the states", "program": "our DFT code", "known_error": "In our tests on 61 crystals, our DFT code and VASP agreed within 0.05 eV on a centre and 1 point on a share nine times in ten, but another choice of orbitals often changes a share by 10 to 60% of itself, and typically moves a centre by 0.1 eV, or by 0.3 for an early metal's d and 0.7 for a metal's p."}, "notes": ["Our DFT code projects the states on free atoms' orbitals, made orthogonal by Löwdin's method, and our own script averages over energy, so counts and shares are approximate.", "A shell's centre is the mean energy of the middle 80% of its filled states, over all its element's atoms, and its marks are the means around their 10% and 90% points. Its count includes its share of the bonds, so a formally empty shell has one too.", "Energies are from the valence-band top, and states are counted down to −12 eV, or −17 for Bi 6s. A shell may have gaps between its marks, so its centre is a mean and needn't be a level. Weight in a distant band can pull a mark far out, and the centre too.", "The shares of the highest filled and the lowest empty state are means over any states that are degenerate with them. Those within 0.3 eV can differ, since a flatter band nearby can outweigh that state.", "The rest of the states lies in shells that aren't named, such as most elements' outer s, or in no orbital, as between the atoms.", "These states are calculated without spin–orbit coupling, which would split Bi 6p.", "The remaining notes are on the crystal's structure and ground state.", "With spin–orbit coupling a gap in r²SCAN is usually too narrow, so it needn't be nearer the real one than the gap without."], "caution": "Some of these results are doubtful; see the notes after them.", "values": {"filled_shells": {"Bi 6s": {"electrons_per_atom": 1.9, "centre_eV": -7.18, "lower_mark_eV": -10.1, "upper_mark_eV": -0.8}, "Bi 6p": {"electrons_per_atom": 1.1, "centre_eV": -4.8, "lower_mark_eV": -6.4, "upper_mark_eV": -1.5}, "P 3p": {"electrons_per_atom": 1.1, "centre_eV": -5.73, "lower_mark_eV": -10.1, "upper_mark_eV": -1.8}, "O 2p": {"electrons_per_atom": 5.0, "centre_eV": -2.87, "lower_mark_eV": -7.6, "upper_mark_eV": -0.5}}, "shares_within_0.3_eV_of_the_valence_band_top_percent": {"O 2p": 93, "Bi 6s": 4, "Bi 6p": 1, "P 3p": 1, "the rest": 2}, "shares_within_0.3_eV_of_the_conduction_band_bottom_percent": {"Bi 6p": 66, "O 2p": 7, "P 3p": 4, "the rest": 22}, "shares_of_the_highest_filled_state_percent": {"O 2p": 94, "Bi 6s": 3, "Bi 6p": 1, "P 3p": 1, "the rest": 2}, "shares_of_the_lowest_empty_state_percent": {"Bi 6p": 65, "O 2p": 6, "P 3p": 4, "the rest": 25}}, "structure": {"cell": {"a": 8.614, "b": 11.151, "c": 7.241}, "sites": [["Bi", "4a", 0.1401, 0, 0], ["P", "4a", 0.7451, 0, 0], ["P", "8c", 0.0101, 0.3246, 0.4542], ["O", "4b", 0, 0.378, 0.25], ["O", "8c", 0.0181, 0.1942, 0.041], ["O", "8c", 0.1336, 0.3914, 0.9511], ["O", "8c", 0.1562, 0.3713, 0.5387], ["O", "8c", 0.1616, 0.0238, 0.6711]], "relaxed_in": "r²SCAN", "starting_structure": "a calculated one from the Alexandria database"}, "ground_state": {"method": "r²SCAN", "program": "our DFT code", "energy_above_hull_meV_per_atom": 6, "magnetic_order": "none"}, "notes_on_the_results": {"notes": ["What a shell has below the lowest energy that is counted, as in the 2s bands of N, O and F, is left out, so its count can be short. That limit may run through a band here, so the marks and centres of P 3p may depend on it.", "The remaining notes are on the crystal's structure and ground state.", "The crystal lies 6 meV per atom above another structure of this formula, a measured one (COD 2106720) in space group P2_1/c.", "Without spin–orbit coupling, a wide gap in r²SCAN of an oxide of Bi is typically within about 10% of the measured edge of absorption."]}, "run_times": {"this_property": ["Our DFT code, r²SCAN single point with density of states (26 atoms, 4×4×4 k-mesh, 8×8×8 k-mesh for the density of states): 60 s on 16 vCPUs (AMD EPYC)."]}}